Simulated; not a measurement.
{"formula": "FeSe2", "space_group": "Pa-3", "property": "doping limits", "method": {"name": "r²SCAN supercells of the charged native defects, at one k-point, corrected for their size, and set against HSE06's band edges", "program": "VASP 6.6.1, with our DFT code for the band edges and the permittivity, and pydefect 0.10.1 for the correction", "known_error": "Where two crystals' limits differed by 0.75 eV or more, the one with the lower value had reached the higher measured carrier density in 26 of 26 p-type pairs, mostly against three oxides, and 36 of 47 n-type ones, and in wide gaps the limits can be too hopeful by 0.7 eV or more."}, "notes": ["A limit is the Fermi level at which the first of these native defects costs nothing, and says nothing of whether a dopant dissolves or is shallow.", "The remaining notes are on the crystal's structure and ground state.", "A real form can lie above another if it is made at high pressure or temperature. DFT can also misrank two forms, as r²SCAN puts rutile above anatase, and hcp Co above bcc."], "caution": "The crystal's structure or ground state is in some doubt; see the notes after the results.", "values": {"host_band_gap_eV": 1.58, "p_type_limit_above_valence_band_eV": 0.89, "n_type_limit_below_conduction_band_eV": -0.34, "growth_for_these_limits": "the only one that competing phases leave"}, "structure": {"cell": {"a": 5.771}, "sites": [["Fe", "4a", 0, 0, 0], ["Se", "8c", 0.3775, 0.3775, 0.3775]], "relaxed_in": "r²SCAN", "starting_structure": "a calculated one from the Materials Project"}, "ground_state": {"method": "r²SCAN", "program": "our DFT code", "energy_above_hull_meV_per_atom": 52, "magnetic_order": "none"}, "notes_on_the_results": {"notes": ["The limits are from vacancies of Fe and Se; the vacancy of a whole Se₂ group; interstitial Fe and Se; the antisites Fe on Se and Se on Fe. Net charges are in brackets, with any spin. The elements' usual charges are no guide here, so each is taken with its electrons paired at growing charges of both signs, up to one that is too great for it, and beyond 4 only as far as its ions' full charges lead. Unpaired electrons are tried where one of those states has a level for them. A listed state needn't be the defect's stable one anywhere in the gap, and at a high charge may include carriers that the host traps beside it. High spins are tried on an added Fe atom, but seldom on those around a defect. A defect that rebuilds its bonds in a way that wasn't calculated may cost less, which would make a limit too hopeful. No group was calculated as an interstitial. The supercell has 48 atoms, and its images lie 10.0 Å apart. There, at one mean-value k-point, away from Γ, VASP relaxed 99 defect structures with PBEsol, and then, with r²SCAN, each defect's best at each charge that it held. A relaxation stops, often at its first step in the second functional, once it is predicted to gain under 4 meV more in the first or 8 meV in the second, and that gain is counted. One that runs out of steps may have up to 50 meV left. The size correction (after Kumagai and Oba) uses a static permittivity of 21, from our DFT code's perturbation theory with r²SCAN. That functional gives this crystal a direct gap of only 0.47 eV, so the permittivity is a rough one, from a coarse k-mesh that avoids the points of high symmetry.", "Aligned by the mean electrostatic potential, HSE06's valence-band top lies 0.89 eV below r²SCAN's, and its conduction-band bottom 0.22 eV above r²SCAN's, whose gap is 0.47 eV with the supercell's settings. HSE06 may make the gap of a non-magnetic compound of Fe far too wide, as it does that of pyrite, FeS₂, by over 1 eV, and the limits then too deep. The chemical potentials are bounded by the crystal's competing phases, calculated in our DFT code with r²SCAN at 0 K. Any lower form of its own formula is ignored. These energies put the crystal 52 meV per atom above its competing phases of other formulas, so it is taken as level with them, which narrows the chemical potentials' range or fixes them. No growth is in equilibrium with so unstable a crystal. Its own atoms' chemical potentials are on average 0.05 eV higher than those that are used, and one element's may be many times that, which could shift a limit either way.", "p-type limit: 0.89 eV, counted from the valence-band top into the gap. With the Fermi level there, the Fe vacancy (3+, spin 3/2) costs nothing. This is with chemical potentials, counted from the elements at 0 K, of −0.97 eV for Fe and 0.00 eV for Se, in equilibrium with elemental Se and solid Fe₄Se₅ from our own calculations. The limit depends on how stable solid Fe₄Se₅ really is, for which only a predicted structure was used.", "In that growth, with the Fermi level at the valence-band top, the formation energies, in the order in which the donors would pin it, are −2.66 eV for the Fe vacancy (3+, spin 3/2), −3.45 eV for the Fe vacancy (4+, spin 1), −1.61 eV for the Fe vacancy (2+, spin 1), −2.30 eV for Se on Fe (4+, spin 1), −1.60 eV for Se on Fe (3+, spin 1/2), −0.43 eV for the Fe vacancy (+, spin 3/2), −0.69 eV for Se on Fe (2+), −0.76 eV for interstitial Fe (4+, spin 1), 0.31 eV for interstitial Fe (3+, spin 5/2), 0.71 eV for Fe on Se (3+, spin 1/2), 1.95 eV for interstitial Se (4+), 1.20 eV for the Se vacancy (2+), 2.62 eV for Fe on Se (4+), 1.39 eV for interstitial Fe (2+, spin 2), 1.72 eV for Fe on Se (2+, spin 1), 2.67 eV for interstitial Se (3+, spin 1/2), 1.65 eV for the Se vacancy (+, spin 3/2), 3.74 eV for interstitial Se (2+), 2.65 eV for interstitial Fe (+, spin 3/2), 2.73 eV for Fe on Se (+, spin 1/2) and 4.14 eV for the Se₂ vacancy (+, spin 3/2). Where a defect costs more at a greater charge, by these energies it never takes that charge with the Fermi level in the gap. Around the Fe vacancy (3+, spin 3/2), its 6 nearest Se (at first 2.40 Å away) move about 0.05 Å outwards.", "n-type limit: −0.34 eV, counted from the conduction-band bottom into the gap, and so inside the band. Only with the Fermi level there would the Fe vacancy (2−) cost nothing. This is in the same growth. The limit depends on how stable solid Fe₄Se₅ really is, for which only a predicted structure was used.", "In that growth, with the Fermi level at the conduction-band bottom, the formation energies, in the order in which the acceptors would pin it, are 0.68 eV for the Fe vacancy (2−), 0.75 eV for the Fe vacancy (−, spin 1/2), 7.29 eV for Fe on Se (4−), 5.47 eV for interstitial Fe (2−, spin 1), 5.65 eV for Fe on Se (2−), 7.24 eV for the Se₂ vacancy (2−), 4.08 eV for Fe on Se (−, spin 3/2), 4.94 eV for interstitial Fe (−, spin 1/2) and 5.97 eV for the Se₂ vacancy (−, spin 1/2). Where a defect costs more at a greater charge, by these energies it never takes that charge with the Fermi level in the gap. Around the Fe vacancy (2−), its 6 nearest Se (at first 2.40 Å away) move about 0.05 Å outwards.", "The Se vacancy (4+), the Se vacancy (3+), the Se₂ vacancy (2+) and Se on Fe (5+) are left out, since each doesn't hold that charge here, and takes electrons from the valence band or from distant atoms. The Fe vacancy (4−), the Fe vacancy (3−), the Se vacancy (2−), the Se vacancy (−), the Se₂ vacancy (4−), the Se₂ vacancy (3−), interstitial Se (2−), interstitial Se (−), Fe on Se (3−), Se on Fe (2−) and Se on Fe (−) are left out, since each doesn't hold that charge here, and gives electrons to the conduction band or to distant atoms. Whether a defect holds a charge was tested only in PBEsol or r²SCAN, so a state that is left out might be held with the Fermi level between r²SCAN's band edge and HSE06's. Both limits lie beyond r²SCAN's own band edges, so such a state could pin the Fermi level sooner. A hole or an electron in a wide orbital that is made of a band's own states is taken to move with that band's edge from r²SCAN to HSE06. The formation energies above include that change, which is 0.43 eV for the Se₂ vacancy (2−), 0.43 eV for interstitial Fe (2−, spin 1), 0.22 eV for interstitial Fe (−, spin 1/2) and 0.43 eV for Fe on Se (4−).", "The remaining notes are on the crystal's structure and ground state.", "Another structure of this formula, a measured one (COD 9017436) in space group Pnnm, lies 31 meV per atom below the crystal.", "In r²SCAN, a gap as narrow as this crystal's is often half the real one, or less."]}, "run_times": {"this_property": ["Our DFT code, r²SCAN single point (12 atoms, 54 k-points): 8 s on 4 vCPUs (Intel Xeon).", "Our DFT code, HSE06 single point with band energies (12 atoms, 5×5×5 k-mesh, bands at 1 k-point): 2.2 min on 16 vCPUs (Intel Xeon).", "Our DFT code, r²SCAN single point with band energies (12 atoms, 5×5×5 k-mesh, bands at 4 k-points): 4 s on 4 vCPUs (AMD EPYC).", "Our DFT code, r²SCAN DFPT permittivity and Born charges with their ground state (12 atoms, 54 k-points): 4.0 min on 4 vCPUs (AMD EPYC).", "Our DFT code, r²SCAN DFPT Γ-point phonons with their ground state (12 atoms, 54 k-points): 12 min on 16 vCPUs (Intel Xeon).", "pydefect, finite-size charge corrections, 147 runs: 1 to 4 s each on 4 vCPUs, summing to 4.8 min.", "Its runs, timed or not, include those on the perfect crystal, and any on an element, but not those behind its hull of competing phases."]}}